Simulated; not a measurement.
{"formula": "Cs2LiInF6", "space_group": "Fm-3m", "property": "spin–orbit splittings at the band edges", "method": {"name": "r²SCAN with spin–orbit coupling", "program": "dft", "known_error": "In our tests on 11 semiconductors with no atom heavier than tellurium, r²SCAN's split-off energies were typically 5% under the measured ones (in Carrier and Wei, arXiv:cond-mat/0403409), while its gaps are usually too narrow, and its spin splittings have had only one test against measurement (Sakano et al., arXiv:1205.3005)."}, "notes": ["The bands, and so the gap, were made self-consistent with spin–orbit coupling, with no atom moved.", "The crystal has an inversion, which with time reversal keeps every level twofold, so no band's spins are split.", "The remaining notes are on the crystal's structure and ground state.", "The gap of a halide in r²SCAN is typically 25 to 35% too narrow, by our tests."], "structure": {"cell": {"a": 8.688}, "sites": [["Cs", "8c", 0.25, 0.25, 0.25], ["Li", "4a", 0, 0, 0], ["In", "4b", 0.5, 0.5, 0.5], ["F", "24e", 0.2578, 0, 0]], "relaxed_in": "r²SCAN", "starting_structure": "a calculated one from the Materials Project"}, "values": {"r²SCAN_gap_without_the_coupling_eV": 6.4, "r²SCAN_gap_with_the_coupling_eV": 6.33, "valence_top_at": "Γ", "conduction_bottom_at": "Γ", "valence_spin_splitting_meV": 0, "valence_spin_splitting_coefficient_α_eV_Å": 0, "conduction_spin_splitting_meV": 0, "conduction_spin_splitting_coefficient_α_eV_Å": 0}, "ground_state": {"method": "r²SCAN", "program": "dft", "energy_above_hull_meV_per_atom": 24, "magnetic_order": "none"}, "notes_on_the_results": {"notes": ["Without the coupling, neither edge is a threefold level that lies clear of the other bands, so no split-off energy is given."]}, "run_times": {"this_property": ["r²SCAN+SOC single point with band energies (10 atoms, 4×4×4 k-mesh, with a search for the band edges over many further k-points): 8 s on 16 vCPUs (Intel Xeon)."]}}